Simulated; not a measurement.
{"formula": "Sr2TiSnO6", "space_group": "C2/m", "property": "large polarons", "method": {"name": "r²SCAN, by Fröhlich's model and Feynman's solution of it, from the band masses, the Born charges and the vibrations at Γ", "program": "dft", "known_error": "In our tests on six simple semiconductors and halides, the electrons' coupling lay within 20% of the value that follows from measurements in five (listed by Devreese, arXiv:cond-mat/0004497) and was half of it in CuCl (whose measured phonon we took from memory), and holes, edges of d or f bands and compounds of Pb, Bi or Po weren't tested."}, "notes": ["Spin–orbit coupling is left out. Where an edge is made of the levels of Sn, other than s levels, it can change that carrier's mass severalfold, and the other values change with the mass.", "Masses are in electron masses, at the polar phonons' energy from each band edge, and α is the Fröhlich coupling. The model leaves out short-range forces, which can trap a carrier whatever its α.", "Here k is in the reciprocal vectors of the cell that is given.", "The remaining notes are on the crystal's structure and ground state.", "In a wide-gap oxide of Ti, V, Nb, Ta, Mo or W, the gap in r²SCAN is typically 0 to 15% below the measured edge of absorption, by our tests."], "structure": {"cell": {"a": 9.726, "b": 5.62, "c": 5.651, "beta": 125.44}, "sites": [["Sr", "4i", 0.2502, 0, 0.7534], ["Ti", "2a", 0, 0, 0], ["Sn", "2d", 0, 0.5, 0.5], ["O", "4i", 0.2442, 0, 0.2974], ["O", "8j", 0.0279, 0.2447, 0.7839]], "relaxed_in": "r²SCAN", "starting_structure": "a calculated one from the Alexandria database"}, "values": {"electron_frohlich_coupling": 2.36, "electron_polaron_binding_meV": 180, "electron_polaron_mass_m_e": null, "hole_frohlich_coupling": 3.89, "hole_polaron_binding_meV": 304, "hole_polaron_mass_m_e": null, "mean_longitudinal_polar_phonon_meV": 74}, "ground_state": {"method": "r²SCAN", "program": "dft", "energy_above_hull_meV_per_atom": 8, "magnetic_order": "none"}, "notes_on_the_results": {"notes": ["ε∞ is 4.54 and ε₀ is 29.1, and 1/ε∞ − 1/ε₀, as a mean over directions, is 0.186. The longitudinal polar modes that screen most lie between 56 and 94 meV.", "Electrons, at the zone-boundary point k = (1, 0, 0): the conductivity mass is 1.5, and α uses ⟨√m⟩² = 0.84. Summed over the polar modes, α is 2.36, and with a mean phonon of 74 meV the length √(ħ/2mω) is 7.8 Å. The polaron is bound by 180 meV, and its mass is 2.4. Another valley at the zone-boundary point k = (0.5, 0.5, −0.5), 0.12 eV further from the gap, is left out. By another interpolation of the bands, summed over the whole zone with any other valleys, the conductivity mass is about 2.3 instead, so the polaron's mass counts as no value.", "Holes, at a point near k = (0.4, 0, 0): the conductivity mass is 1.8, and α uses ⟨√m⟩² = 2.3. Summed over the polar modes, α is 3.89, and with a mean phonon of 74 meV the length √(ħ/2mω) is 4.7 Å. The polaron is bound by 304 meV, and its mass is 7.1. With the band's anisotropy, the coupling adds to the polaron's mass, to first order, as α = 5.35 would in a round band. By direction and band, the masses run from about 1.1 to 52 or more, so one mass stands for them only roughly. So heavy a carrier, with so short a length, may really be a small polaron, which this model doesn't describe. Many carriers would lie further from the edge than the band was followed, so the conductivity mass and the polaron's mass are rough. The band is no ellipsoid, and by a rough estimate its warping could change the polaron's mass by over a fifth. So the polaron's mass counts as no value. Another valley at a point near k = (0.34, 0.32, −0.35), 0.06 eV further from the gap, is left out.", "Each band within 0.12 eV of an edge is calculated out to 0.4 Å⁻¹ from it, and interpolated smoothly between the calculated directions. The conductivity mass is from the carriers' mean squared speed in those bands, by Boltzmann's weights. Their kT is set to two fifths of the phonons' energy, so that a parabolic band's current would be carried at that energy.", "For the coupling and the range of masses, a band is taken as a parabola in each direction, which understates α and the polaron's mass where it flattens further out. Where it doesn't reach the phonons' energy, the parabola is fitted where it comes nearest to that, and is rough. In the coupling, a split-off band counts by its Boltzmann factor at 300 K, or is left out if it's over 0.04 eV away and flat in some direction. A polaron's mass is the conductivity mass times the factor that Feynman's whole solution gives for the ellipsoid that best fits its band."]}, "run_times": {"this_property": ["r²SCAN DFPT Γ-point phonons, permittivity and Born charges with their ground state (10 atoms, 4×4×4 k-mesh, further k-points of its own for the field's response): 19 s on 16 vCPUs (AMD EPYC).", "r²SCAN single point with band energies, 8 runs (10 atoms, 4×4×4 k-mesh): from 6 s (bands at 1 k-point) to 13 s (bands at 105 k-points) on 4 vCPUs (AMD EPYC), summing to 71 s.", "r²SCAN single point with band energies (10 atoms, 4×4×4 k-mesh, bands at 197 k-points): 8 s on 16 vCPUs (AMD EPYC).", "r²SCAN single point with band energies (10 atoms, 4×4×4 k-mesh, bands at 197 k-points): 18 s on 4 vCPUs (Intel Xeon).", "Together these used 13 vCPU-minutes."]}}